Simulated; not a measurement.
{"material": "amorphous Ge₁₃Se₆₅Te₂₂", "family": "infrared chalcogenide glasses", "design": {"base": "Se", "second": "Ge", "second_percent": 13, "third": "Te", "third_percent": 22, "fourth": null, "fourth_percent": 0}, "nominal_atomic_percent": {"Ge": 13.0, "Se": 65.0, "Te": 22.0}, "method": "One cell of this glass, which learned potentials quenched from the melt and DFT then relaxed. One cell's values scatter about the glass's. The melts were cooled under a load, which was chosen to bring six trial glasses near their measured densities. So fast a quench leaves more disorder than a real glass has, and the composition may really crystallise or unmix. VASP then calculated the cells in r²SCAN+rVV10 at one k-point, without spin. A cell counts as relaxed if no force is over 0.15 eV/Å. A learned potential proposes how the ions follow a strain or a field, and directions in which it slides are pinned. That can leave one cell's modulus a fifth too high. The moduli are Voigt's averages, an upper bound. Neighbours are counted within 0.4 Å of the sum of their covalent radii but not across four-membered rings, and their means are over the atoms. The mean bond length averages each kind of bond's median. The formation energy is from the elements' crystals and molecules, whose runs had their own cutoff and k-meshes, with no correction. The electrons' responses are plain r²SCAN's. The spectrum is of independent electrons on a finer mesh, with the empty bands raised by HSE06's shift. Tauc's line is fitted where α is 100,000 to 400,000 per cm. The index is at 1550 nm, from that spectrum alone. The index leaves out the defects' absorption, below the Tauc gap or under 0.25 eV in r²SCAN. A nearly gapless cell's index can be a fifth from the others'.", "check_against_measurements": {"summary": "Against measurements on chalcogenide films and glasses, this method's mean error, and its root-mean-square error in a change, were: density 3% low and 4% (32 cases, and 1 with no value); Young's modulus 14% low and 20% (32 cases); index 7% high and 11% (18 cases); dielectric constant κ 4% high and 24% (8 cases, and 2 with no value); Tauc gap 22% low and 29% (27 cases). Over amorphous materials of all sorts, they were 1% high and 2% for 50 bond lengths, and 1% high and 13% for 53 coordination numbers. Between like materials the Tauc gap did no better than predicting no change. There were too few cases to judge dielectric constant κ. No formation energy or thermal conductivity was compared.", "properties": {"density": {"bar": "met", "least_change_taken_as_resolved": "10%"}, "Young's modulus": {"bar": "missed, with an error in a change of 20%, against a bar of 13% and 44% for predicting no change", "least_change_taken_as_resolved": "22%"}, "refractive index": {"bar": "missed, with an error in a change of 11%, against a bar of 3.5% and 22% for predicting no change", "least_change_taken_as_resolved": "13%"}, "mean bond length": {"bar": "missed, with an error in a change of 2.7% among films, against a bar of 2% and 22% for predicting no change", "least_change_taken_as_resolved": "4%"}, "mean coordination number": {"bar": "missed, with an error in a change of 13% (15% among films), against a bar of 10% and 69% for predicting no change", "least_change_taken_as_resolved": "17%"}}, "failed": {"Tauc gap, between like materials": "an error in a change of 29%, against a bar of 9% and 24% for predicting no change"}}, "atoms_in_the_cell": {"Ge": 13, "Se": 65, "Te": 22}, "density_g_per_cm3": 4.59, "youngs_modulus_gpa": 14.158, "mean_coordination": 2.3, "mean_bond_length_angstrom": 2.466, "formation_energy_ev_per_atom": -0.022, "refractive_index": 2.957, "tauc_gap_ev": 1.015, "bulk_modulus_gpa": 10.485, "shear_modulus_gpa": 5.552, "electronic_dielectric_constant": 8.279, "hse06_gap_between_levels_at_gamma_ev": 1.16, "failures": [], "structure_from_the_learned_potential": {"cubic_cell_side_angstrom": 14.698, "positions_angstrom": {"Ge": [[6.206, 10.411, 1.64], [9.362, 0.345, 8.716], [3.584, 2.903, 7.211], [8.685, 13.331, 5.454], [0.804, 11.898, 6.129], [1.697, 0.479, 5.539], [11.926, 12.491, 5.935], [14.616, 6.208, 10.486], [3.357, 9.314, 1.078], [4.625, 1.978, 3.839], [8.934, 8.549, 11.398], [0.536, 7.416, 1.756], [5.196, 3.548, 0.789]], "Se": [[4.334, 12.33, 14.066], [8.699, 8.03, 1.129], [9.703, 9.321, 9.318], [2.456, 10.278, 6.649], [10.724, 2.76, 5.651], [14.21, 5.345, 1.933], [0.827, 12.406, 3.778], [6.072, 8.494, 8.425], [3.699, 4.666, 8.758], [12.133, 13.073, 0.282], [9.26, 4.598, 5.823], [10.981, 8.755, 5.157], [2.057, 6.504, 11.496], [6.736, 12.262, 4.621], [3.884, 14.632, 4.779], [10.028, 14.096, 3.616], [13.887, 11.739, 11.961], [7.612, 6.563, 11.161], [3.288, 2.846, 2.059], [6.307, 10.94, 6.544], [14.644, 2.07, 0.043], [7.942, 10.484, 12.389], [5.076, 3.608, 5.487], [11.751, 7.555, 7.054], [6.038, 5.455, 1.994], [13.136, 4.538, 11.368], [1.386, 2.673, 6.293], [3.075, 12.515, 10.567], [8.614, 13.754, 10.554], [10.743, 1.875, 0.573], [1.265, 13.812, 7.428], [1.391, 10.447, 0.306], [6.236, 6.841, 6.736], [3.168, 13.81, 0.724], [8.075, 0.548, 6.735], [1.767, 14.143, 11.725], [12.424, 0.045, 6.593], [5.338, 9.199, 14.431], [9.217, 2.666, 9.389], [6.1, 10.685, 10.851], [11.592, 11.569, 11.808], [9.834, 7.198, 8.27], [11.626, 12.371, 3.588], [2.888, 7.079, 1.596], [0.074, 14.638, 3.887], [7.459, 8.847, 2.927], [11.698, 14.489, 8.79], [14.17, 13.226, 13.874], [6.904, 1.646, 3.175], [12.944, 2.018, 1.571], [7.621, 12.28, 1.314], [5.315, 1.799, 10.167], [6.592, 1.607, 0.863], [5.503, 7.509, 10.47], [4.159, 10.734, 2.817], [10.642, 7.864, 12.893], [13.338, 8.187, 10.616], [9.849, 11.822, 6.852], [13.447, 10.89, 6.769], [9.825, 4.352, 12.317], [4.331, 0.848, 8.211], [12.815, 3.804, 5.506], [0.301, 5.426, 8.234], [0.04, 8.977, 3.482], [0.029, 8.614, 14.448]], "Te": [[14.397, 2.374, 10.851], [2.097, 3.333, 11.858], [6.166, 3.952, 9.127], [0.887, 4.515, 14.374], [4.587, 7.541, 4.941], [8.771, 2.023, 11.833], [10.933, 10.247, 13.91], [3.072, 0.834, 13.437], [6.689, 13.216, 13.752], [5.093, 4.226, 13.044], [12.779, 4.124, 8.071], [0.306, 7.547, 5.625], [4.23, 11.938, 7.632], [2.422, 5.854, 5.118], [9.254, 4.49, 0.05], [2.456, 9.164, 11.138], [7.042, 6.334, 14.475], [5.894, 13.279, 10.485], [0.486, 9.402, 9.277], [11.578, 7.088, 3.369], [9.19, 5.665, 3.5], [10.711, 14.692, 13.453]]}}, "structure_relaxed_by_dft": {"cubic_cell_side_angstrom": 14.758, "positions_angstrom": {"Ge": [[6.017, 10.475, 1.588], [9.495, 0.169, 8.841], [3.71, 2.855, 7.264], [8.834, 13.396, 5.495], [0.9, 11.935, 6.059], [1.732, 0.499, 5.593], [12.105, 12.56, 5.899], [14.59, 6.281, 10.505], [3.127, 9.408, 1.17], [4.668, 2.014, 3.853], [8.868, 8.632, 11.475], [0.381, 7.458, 2.007], [5.156, 3.707, 0.869]], "Se": [[3.803, 12.81, 14.157], [8.641, 8.148, 1.087], [9.409, 9.51, 9.366], [2.565, 10.26, 6.358], [10.726, 2.803, 5.823], [14.119, 5.354, 2.202], [0.827, 12.565, 3.738], [6.081, 8.287, 8.407], [3.933, 4.504, 8.929], [13.063, 13.306, 0.325], [9.264, 4.653, 5.983], [10.746, 8.995, 5.125], [1.983, 6.454, 11.564], [6.896, 12.385, 4.555], [3.898, 14.716, 4.762], [10.142, 14.227, 3.658], [14.312, 11.554, 12.12], [7.744, 6.501, 11.2], [3.274, 2.997, 2.168], [6.426, 10.804, 6.248], [14.63, 2.074, 0.505], [7.584, 10.345, 12.538], [5.155, 3.601, 5.517], [11.716, 8.224, 7.143], [5.978, 5.658, 1.974], [13.147, 4.6, 11.503], [1.453, 2.658, 6.49], [3.171, 12.432, 10.54], [8.713, 13.545, 10.585], [10.741, 1.727, 0.662], [1.394, 13.789, 7.421], [1.099, 10.457, 0.47], [6.241, 6.681, 6.684], [3.003, 0.024, 0.431], [8.218, 0.499, 6.869], [2.1, 14.431, 10.985], [12.552, 0.051, 6.643], [5.003, 9.429, 14.428], [9.33, 2.432, 9.686], [6.063, 10.578, 10.715], [12.016, 11.695, 11.676], [9.937, 7.408, 8.389], [11.696, 12.473, 3.543], [2.742, 7.161, 1.737], [0.051, 0.014, 3.978], [7.297, 8.883, 2.828], [11.857, 14.458, 8.836], [14.67, 13.524, 13.391], [6.933, 1.684, 3.153], [12.778, 2.036, 1.861], [7.32, 12.424, 1.215], [5.537, 1.552, 10.05], [6.627, 1.832, 0.832], [5.614, 7.312, 10.474], [4.032, 10.834, 2.864], [10.743, 8.134, 12.862], [13.523, 8.387, 10.305], [10.025, 11.884, 6.86], [13.613, 10.95, 6.782], [9.841, 4.083, 12.451], [4.615, 0.748, 8.018], [12.829, 3.853, 5.556], [0.328, 5.37, 8.333], [14.636, 8.929, 3.778], [14.524, 8.584, 14.75]], "Te": [[14.278, 2.465, 10.73], [1.866, 3.211, 12.189], [6.416, 3.79, 9.213], [0.636, 4.513, 0.01], [4.551, 7.438, 4.959], [8.87, 1.636, 12.091], [11.026, 10.532, 13.708], [3.511, 1.014, 12.827], [6.297, 13.162, 13.716], [4.955, 4.2, 13.15], [12.792, 4.178, 8.114], [0.156, 7.319, 5.833], [4.419, 11.701, 7.523], [2.367, 5.797, 5.214], [9.379, 4.651, 0.064], [2.416, 9.039, 11.431], [7.102, 6.363, 14.495], [5.893, 13.128, 10.318], [0.931, 9.232, 9.156], [11.47, 7.154, 3.548], [9.152, 5.663, 3.649], [11.195, 14.58, 13.709]]}}, "run_times": ["melt and quench on a learned NEP in LAMMPS, and an anneal on PET-MAD-S 1.6, 6 runs (100 atoms): 924 to 1,120 s each on 4 vCPUs (AMD EPYC).", "r²SCAN+rVV10 relaxation in VASP, 6 runs (100 atoms): 1,158 to 1,970 s each on 16 vCPUs (AMD EPYC, Intel Xeon).", "r²SCAN response to a field in VASP, 2 runs (100 atoms): 1,571 to 3,155 s each on 16 vCPUs (AMD EPYC, Intel Xeon).", "r²SCAN+rVV10 force constants in VASP, 2 runs (100 atoms): 659 to 856 s each on 16 vCPUs (AMD EPYC, Intel Xeon).", "r²SCAN+rVV10 elastic constants in VASP, 6 runs (100 atoms): 846 to 2,151 s each on 16 vCPUs (AMD EPYC, Intel Xeon).", "HSE06 levels in VASP, 4 runs (100 atoms): 193 to 366 s each on 16 vCPUs (AMD EPYC, Intel Xeon).", "r²SCAN optical spectrum in VASP, 4 runs (100 atoms): 591 to 999 s each on 16 vCPUs (AMD EPYC, Intel Xeon).", "r²SCAN response to a field in VASP, with no result, 2 runs: 9,592 to 11,521 s each on 16 vCPUs (AMD EPYC)."]}